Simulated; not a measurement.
{"formula": "C30H16N4", "space_group": "P-1", "property": "refractive index and optical absorption", "method": {"name": "r²SCAN+rVV10 by independent particles, moved to HSE06's gap, without excitons, local fields, phonons or spin–orbit coupling", "program": "dft", "known_error": "In our tests on three crystals of molecules or rare-gas atoms the refractive index was 6 to 9% too high, partly because their relaxed cells are denser than the measured ones."}, "notes": ["Local fields, which are strong in a molecule or a molecular ion, would lower the index most along its bonds, and can halve the birefringence.", "The onsets rest on HSE06's gap, which is too narrow in such crystals, and leave out excitons, which lower a real edge and so take back much of that error, or reverse it. In our two tests, that gap lay 0.3 and 0.4 eV above the measured edge of absorption."], "caution": "The crystal's structure or ground state is in some doubt; see the notes after the results.", "values": {"refractive_index_at_long_wavelengths": 2.27, "electronic_permittivity": 5.38, "refractive_index_at_589_nm": 2.63, "refractive_index_at_589_nm_by_polarisation": {"at 48° from a": 4.5, "at 43° from a": 2.42, "at 33° from b": 2.15}, "birefringence_at_long_wavelengths": 1.137, "birefringence_at_589_nm": 2.347, "abbe_number": null, "onset_of_direct_absorption_at_1_per_μm_eV": 1.12, "onset_above_band_gap_eV": 0.07, "onset_of_direct_absorption_at_10_per_μm_eV": 1.84, "direct_absorption_at_589_nm_per_μm": 44, "efficiency_of_an_ideal_solar_cell_0.5_μm_thick_by_direct_absorption_percent": 24.1}, "structure": {"cell": {"a": 7.006, "b": 7.806, "c": 9.16, "alpha": 79.97, "beta": 89.99, "gamma": 86.08}, "sites": [["C", "2i", 0.0064, 0.4442, 0.3613], ["C", "2i", 0.0448, 0.6679, 0.5173], ["C", "2i", 0.0536, 0.6169, 0.3742], ["C", "2i", 0.1072, 0.7329, 0.2503], ["C", "2i", 0.1199, 0.6889, 0.1069], ["C", "2i", 0.1517, 0.9047, 0.26], ["C", "2i", 0.3043, 0.0197, 0.7389], ["C", "2i", 0.3051, 0.0736, 0.8773], ["C", "2i", 0.3559, 0.1298, 0.6131], ["C", "2i", 0.3583, 0.2372, 0.8883], ["C", "2i", 0.4146, 0.3516, 0.7618], ["C", "2i", 0.4141, 0.2981, 0.6206], ["C", "2i", 0.4723, 0.5198, 0.7724], ["C", "2i", 0.471, 0.4168, 0.4922], ["C", "2i", 0.4707, 0.3697, 0.3487], ["H", "2i", 0.0112, 0.4042, 0.2536], ["H", "2i", 0.079, 0.7987, 0.5275], ["H", "2i", 0.2603, 0.8907, 0.7323], ["H", "2i", 0.2633, -0.0137, 0.9751], ["H", "2i", 0.3507, 0.0862, 0.5074], ["H", "2i", 0.3552, 0.2802, 0.9948], ["H", "2i", 0.4236, 0.2445, 0.3346], ["H", "2i", 0.4687, 0.5593, 0.8801], ["N", "2i", 0.1331, 0.6588, 0.9877], ["N", "2i", 0.1868, 0.0461, 0.2668]], "relaxed_in": "r²SCAN+rVV10", "starting_structure": "a measured one from the Crystallography Open Database"}, "ground_state": {"method": "r²SCAN+rVV10", "program": "dft", "energy_above_hull_meV_per_atom": 270, "magnetic_order": "none"}, "notes_on_the_results": {"notes": ["Every transition is moved up by 0.43 eV, which makes the least direct gap 1.09 eV, as in HSE06. The band gap in HSE06 is 1.05 eV, and without phonons nothing is absorbed between the two.", "The transition across r²SCAN+rVV10's least direct gap, at Γ, is weak: its Kane energy 2|p|²/m is 0.08 eV, as a mean over polarisations. The first transition at that point whose mean Kane energy is 1 eV or more lies 0.88 eV higher.", "Some polarisation reaches 1 per μm at 1.09 eV, and each has done so by 3.28 eV. But they don't all reach it at once until 3.88 eV.", "Up to 8 eV, the mean ε₂, smoothed by 0.1 eV, has 7 peaks, of which the lowest in energy and the most prominent are 0.87 at 1.3 eV, 13 at 2.1 eV, 6.4 at 4.1 eV and 3.8 at 6.0 eV.", "Light of 589 nm lies above the direct gap, so the index there is the real part of a complex one, which we haven't tested and which can change fast with the wavelength. The mean index doesn't rise from 656 nm to 486, where it is 3.14 and 1.11, so it has no Abbe number.", "The mean indices, the absorption, its onsets and the efficiency are from n and k averaged over the three principal polarisations, whose permittivities are the eigenvalues of the complex tensor. The electronic permittivity is the mean of those eigenvalues in the static limit, and so needn't be the mean index squared. At 589 nm the three polarisations have indices of 0.70, 2.15 and 5.05, and coefficients 4πk/λ of 15, 0.15 and 118 per μm. The principal polarisations aren't all linear here, so their indices differ from those of linear ones, which give the birefringence. The onsets that are given for single polarisations are for linear ones, which needn't be these. Where the polarisations differ much, a real film or powder can be far from their mean, depending on its grains' size and orientation. Strong transitions at lower photon energies push at least one polarisation's ε₁ near or below zero there. Local fields and those transitions' lifetimes would move and weaken that resonance, so the values at this wavelength are only rough.", "Sunlight (AM1.5G) offers 45.7 mA/cm² above the band gap of 1.05 eV, of which a film 500 nm thick on a mirror, with no reflection at its front, absorbs 35.0. With only the radiative loss of a perfect absorber with that gap, a film's efficiency would be 24.1%.", "At photon energies where a polarisation has a negative ε₁ and an ε₂ under 0.05, it reflects light and hardly absorbs it, so its k counts as zero in the absorption, the onsets and the efficiency. That holds for a uniform film, and for these smeared lines, which have no far tails. Lines with tails could absorb much of that light, and so could a film of very fine grains, unless all three ε₁ are negative. Counting that k would raise the efficiency from 24.1 to 25.5%.", "The remaining notes are on the crystal's structure and ground state.", "In our tests on crystals of molecules, so narrow a gap in r²SCAN+rVV10 was typically 25 to 40% narrower than HSE06's, which may itself be too narrow."]}, "run_times": {"this_property": ["HSE06 single point with band energies (50 atoms, 36 k-points, bands at 7 k-points): 46 s on 32 vCPUs (Intel Xeon).", "r²SCAN+rVV10 single point with independent-particle optics (50 atoms, 72 k-points, 36-point k-mesh for the optics, 198 bands, k·p interpolation between the k-points): 68 s on 16 vCPUs (Intel Xeon).", "r²SCAN+rVV10 single point with independent-particle optics (50 atoms, 72 k-points, 1 k-point for the optics, 60 empty bands): 51 s on 16 vCPUs (Intel Xeon).", "Together these used 56 vCPU-minutes."]}}